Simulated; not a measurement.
{"formula": "La2Ru5Ga9", "space_group": "I4/mmm", "property": "phonon-limited electrical resistivity", "method": {"name": "Harmonic phonons and their coupling to the electrons by linear response in r²SCAN, without spin–orbit coupling, and then the Boltzmann equation, whose result our own script scales to the converged plasma energy", "program": "dft", "known_error": "In our tests it gave 0.35 to 1.6 times the measured resistivities of 37 compounds, and typically 0.85 times."}, "notes": ["The mesh of phonons stands for a supercell 14 Å wide. The electrons' smearing of 0.4 eV, with which the phonons were calculated, can hide a weak charge-density wave. For the sums over the Fermi surface, the phonons and their coupling were interpolated onto a much denser mesh.", "The resistivity that is given without an axis is the inverse of the conductivity's mean over directions, the mean free path is a mean too, and the plasma energy a root mean square.", "In our tests on 20 superconductors, λ in r²SCAN was typically 1.5 times the value inferred from experiment."], "structure": {"cell": {"a": 6.212, "c": 13.764}, "sites": [["La", "4c", 0, 0.5, 0], ["Ru", "2a", 0, 0, 0], ["Ru", "4d", 0, 0.5, 0.25], ["Ru", "4e", 0, 0, 0.3243], ["Ga", "2b", 0, 0, 0.5], ["Ga", "16m", 0.2073, 0.2073, 0.1542]], "relaxed_in": "r²SCAN", "starting_structure": "a calculated one, made by putting other elements into a structure from the Materials Project or the Crystallography Open Database and relaxing it with the learned potential PET-OMat"}, "values": {"resistivity_300K_microohm_cm": 48, "resistivity_by_axis_300K_microohm_cm": {"a": 46, "c": 54}, "resistivity_rise_300K_percent_per_K": 0.36, "resistivity_77K_microohm_cm": 7.6, "resistivity_of_8nm_wire_along_best_of_three_axes_300K_microohm_cm": 85, "current_weighted_mean_free_path_300K_nm": 8.7, "drude_lifetime_300K_fs": 19, "electronic_thermal_conductivity_by_wiedemann_franz_300K_W_per_m_K": 15, "plasma_energy_eV": 2.3, "plasma_energy_by_axis_eV": {"a": 2.4, "c": 2.0}, "root_mean_square_fermi_speed_1e6_m_per_s": 0.36, "states_of_both_spins_at_fermi_level_per_eV_per_atom": 0.26, "electron_phonon_coupling_lambda": 0.22, "transport_electron_phonon_coupling": 0.22, "phonon_energy_below_which_half_of_the_transport_coupling_lies_meV": 17, "phonon_energy_below_which_half_of_the_resistivity_at_77K_lies_meV": 14}, "ground_state": {"method": "r²SCAN", "program": "dft", "energy_above_hull_meV_per_atom": 3, "magnetic_order": "none"}, "notes_on_the_results": {"notes": ["In μΩ cm, the resistivity is 1207 times the transport coupling, λ_tr, over the square of the plasma energy in eV, times 0.96 for how fully 300 K excites the phonons, and times 1.00 for the rest: the current favours the states that scatter least, and the bands change within kT of the Fermi level. The rise with temperature and the value at 77 K are by Ziman's formula, which at 77 K lay 10 to 80% above the full Boltzmann equation in our tests.", "The wire is a square one along a, the best of three directions at right angles, whose walls scatter every electron diffusely. Wires in other directions may differ: in our two tests on cubic metals, they gave up to 7% more in NiAl, and about twice as much in ReO₃.", "The mean free path isn't scaled to the converged plasma energy, and its convergence with the mesh for the Fermi surface wasn't checked. With an eighth of the points on the mesh for the Fermi surface, the resistivity comes out within 1%, and the wire's differs by under 1%. The density of states on the mesh for the Fermi surface is 6% below the converged one, so λ is probably about as much too low. The figure that is given for the states at the Fermi level is the converged one, and not the mesh's. The phonons' own mesh wasn't refined. The phonons were calculated directly at none of the wavevectors that would double the primitive cell, so an instability there could be missed."]}, "run_times": {"this_property": ["r²SCAN single point, 2 runs (16 atoms): 7 s (32 k-points) and 30 s (392 k-points) on 4 vCPUs.", "r²SCAN relaxation (16 atoms, 147 k-points, 2 steps): 7 s on 16 vCPUs (Intel Xeon).", "r²SCAN DFPT electron–phonon coupling with its ground state, Boltzmann resistivity and Eliashberg equations (16 atoms, 72 k-points, 9-point q-mesh, 1,944-point fine k- and q-mesh): 2.4 h on 60 vCPUs (Intel Xeon).", "Together these used 145 vCPU-hours."]}}